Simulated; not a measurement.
{"formula": "CsLaTeBr2", "space_group": "Cmcm", "property": "effective masses", "method": {"name": "r²SCAN+rVV10 without spin–orbit coupling or phonons, as the bare bands' conductivity masses, averaged over each edge's carriers at 300 K", "program": "The DFT code and BoltzTraP2 26.3.1", "known_error": "We have no test on bands as narrow as its holes', whose masses depend strongly on the functional, and whose real carriers often hop as small polarons, while in our tests the electrons' masses of 12 semiconductors were 8% off HSE06's."}, "notes": ["A carrier's mass is the harmonic mean over directions.", "The distance to the next band is the least at one k-point, among the states within 0.1 eV of the edge.", "Spin–orbit coupling on its heavy atoms can change the masses markedly.", "Values are capped at 50 mₑ. A heavier mass is only rough, and the interpolation's noise can make it far too light.", "Coordinates of k are in the reciprocal axes of the conventional cell.", "The remaining notes are on the crystal's structure and ground state.", "The gap in r²SCAN+rVV10 is typically 20 to 30% too narrow, by our tests.", "With spin–orbit coupling a gap in r²SCAN+rVV10 is usually too narrow, so it needn't be nearer the real one than the gap without."], "caution": "Some of these results are doubtful; see the notes after them.", "structure": {"cell": {"a": 4.606, "b": 19.651, "c": 9.191}, "sites": [["Cs", "4c", 0, 0.291, 0.25], ["La", "4a", 0, 0, 0], ["Te", "4c", 0, 0.4939, 0.25], ["Br", "8f", 0, 0.1477, 0.014]], "relaxed_in": "r²SCAN+rVV10", "starting_structure": "a calculated one from the Alexandria database"}, "values": {"electron_mass_mₑ": 0.44, "electron_masses_by_direction_mₑ": {"along a": 0.29, "along c": 0.3, "along b": "over 50"}, "electron_density_of_states_mass_mₑ": 1.1, "effective_density_of_conduction_states_at_300_K_per_cm3": 3.1e+19, "conduction_bottom_at": "zone-boundary point k = (0, 1, 0)", "distance_to_the_next_conduction_band_eV": 1.5, "hole_mass_mₑ": 11, "hole_masses_by_direction_mₑ": {"along b": 8.0, "along a": 14, "along c": 16}, "hole_density_of_states_mass_mₑ": 12, "effective_density_of_valence_states_at_300_K_per_cm3": 9.9e+20, "valence_top_at": "near k = (0.33, 1, 0)", "distance_to_the_next_valence_band_eV": 0.0}, "ground_state": {"method": "r²SCAN+rVV10", "program": "dft", "energy_above_hull_meV_per_atom": 87, "magnetic_order": "none"}, "notes_on_the_results": {"notes": ["Electrons, whose edge lies at the zone-boundary point k = (0, 1, 0): 0.29 mₑ along a, 0.30 along c and 17000 along b, with a harmonic mean of 0.44. Their density-of-states mass, with all bands and valleys, is 1.15 mₑ. At the edge's own wavevector, the next band lies 1.65 eV higher. Among the states within 0.1 eV of the edge, that vertical distance falls to about 1.50 eV.", "With spin–orbit coupling the valence top is at Γ, so the holes' masses may differ from these."]}, "run_times": {"this_property": ["r²SCAN+rVV10 single point with band energies, 6 runs (10 atoms, 24 k-points): from 6 s (bands at 37 k-points) to 28 s (bands at 320 k-points) on 16 vCPUs, summing to 1.8 min.", "r²SCAN+rVV10 single point with band energies (10 atoms, 24 k-points, bands at 2 k-points): 10 s on 4 vCPUs (Intel Xeon).", "BoltzTraP2, band interpolation and Boltzmann transport (10 atoms, 5 bands, 678 irreducible k-points): 14 s on 4 vCPUs (AMD EPYC).", "Together these used 30 vCPU-minutes."]}}